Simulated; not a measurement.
{"formula": "Sc2S", "space_group": "P4/nmm", "property": "phonon-limited electrical resistivity", "method": {"name": "An attempt at harmonic phonons and their coupling to each spin's electrons by linear response in PBEsol, without spin–orbit coupling", "program": "dft", "known_error": "It leaves out magnons and disorder of the spins, and in our tests it gave 0.24 to 0.79 times the measured resistivities of seven magnets that are ordered at 300 K, and Fe's current a polarisation of 21%, against 77% measured in a film (arXiv:2412.20531)."}, "notes": ["It's in PBEsol since we don't run r²SCAN's linear response on magnets."], "caution": "The crystal's structure or ground state is in some doubt; see the notes after the results.", "values": {"resistivity_300K_microohm_cm": null}, "structure": {"origin_choice": 2, "cell": {"a": 3.65, "c": 9.279}, "sites": [["Sc", "2c", 0.25, 0.25, 0.0963], ["Sc", "2c", 0.25, 0.25, 0.6456], ["S", "2c", 0.25, 0.25, 0.3696]], "relaxed_in": "r²SCAN", "starting_structure": "a calculated one from the Open Quantum Materials Database"}, "ground_state": {"method": "r²SCAN", "program": "dft", "energy_above_hull_meV_per_atom": 21, "magnetic_order": "ferromagnetic"}, "notes_on_the_results": {"notes": ["No value is given. PBEsol loses its moments, so the response would be of another state than the ground state's. Either state may be the real one.", "The remaining notes are on the crystal's structure and ground state.", "Learned potentials relaxed some other structures of this formula and put them higher, and DFT didn't calculate them, so one may still be lower.", "DFT often gives a metal weak moments that the real one lacks, so this one's may not be real."]}, "run_times": {"this_property": ["PBEsol single point, 3 runs (6 atoms): from 6 s (100 k-points, spin-polarised) to 17 s (726 k-points, spin-polarised) on 4 vCPUs (AMD EPYC), summing to 34 s.", "PBEsol relaxation (6 atoms, 294 k-points, spin-polarised, 7 steps): 17 s on 4 vCPUs (AMD EPYC).", "Together these used 3.4 vCPU-minutes."]}}